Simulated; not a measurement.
{"formula": "CaLa2Ga6", "space_group": "P6/mmm", "property": "electric field gradients and quadrupole couplings", "method": {"name": "r²SCAN", "program": "dft", "known_error": "In our tests on 74 crystals, 83 quadrupole couplings of various elements lay typically 10% from the measured ones, and within 25% four times in five, though small ones can be far off."}, "notes": ["The gradients are for atoms at rest. Vzz is the tensor's principal value of largest size. A coupling is the size of eQVzz/h, for the isotope's tabulated quadrupole moment Q (Stone, IAEA, INDC(NDS)-0833, 2021)."], "caution": "Some of these results are doubtful; see the notes after them.", "structure": {"cell": {"a": 7.406, "c": 4.477}, "sites": [["Ca", "1a", 0, 0, 0], ["La", "2c", "1/3", "2/3", 0], ["Ga", "6k", 0.3332, 0, 0.5]], "relaxed_in": "r²SCAN", "starting_structure": "a calculated one from the Alexandria database"}, "values": {"sites": {"Ca": {"Vzz_1e21_V_per_m2": 0.64, "asymmetry": 0.0, "isotope": "43Ca", "quadrupole_coupling_size_MHz": 0.628, "highest_NQR_line_MHz": 0.135}, "La": {"Vzz_1e21_V_per_m2": 2.66, "asymmetry": 0.0, "isotope": "139La", "quadrupole_coupling_size_MHz": 13.2, "highest_NQR_line_MHz": 2.83}, "Ga": {"Vzz_1e21_V_per_m2": -1.77, "asymmetry": 0.35, "Vzz_axis": "at right angles to c", "isotope": "69Ga", "quadrupole_coupling_size_MHz": 7.31, "highest_NQR_line_MHz": 3.73}}}, "ground_state": {"method": "r²SCAN", "program": "dft", "energy_above_hull_meV_per_atom": 11, "magnetic_order": "none"}, "notes_on_the_results": {"notes": ["By Löwdin's projections, Ga's p orbital along the axis of Vzz holds 0.77 electrons, and the two across it 0.81 each on average. These counts move charge from anions to cations, so they compare only between sites with like neighbours, and to about 0.03 electron. In our tests an imbalance of under 0.2 electron followed the gradient poorly.", "At Ca and La, a coarser mesh of k-points may change the gradient by up to a quarter, or by 0.04 × 10²¹ V/m² where it is small."]}, "run_times": {"this_property": ["r²SCAN single point with electric field gradients (9 atoms, 2,178 k-points): 13 s on 16 vCPUs (AMD EPYC).", "r²SCAN single point with electric field gradients (9 atoms, 1,134 k-points): 34 s on 4 vCPUs (AMD EPYC).", "r²SCAN single point (9 atoms, 539 k-points): 21 s on 4 vCPUs (AMD EPYC).", "Together these used 7.1 vCPU-minutes."]}}